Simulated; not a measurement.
{"fragment": "CH3OH", "formula": "CH4O", "covered_by": "(Cp)*, 3 in the cell, or 1.9 a nm²", "abbreviations": {"Cp": "cyclopentadienyl, C5H5"}, "face": "Rh(111)", "about": "Part of a network of reactions for the thermal atomic layer deposition of Rh on itself. The slab was cut from the crystal at rev-vdW-DF2's lattice (a = 3.811 Å), and is 6.6 Å thick, with its lowest 50% of atoms held. In rev-vdW-DF2's tests of this slab with Cl, CO and an adatom, a finer k-mesh than the energies' moved an energy of adsorption by up to 0.01 eV (0.6%), a wider cell (where the site was the same) by 0.04 eV (2.1%), and more held layers by 0.06 eV (3.0%), where the percentages are of those energies' mean size. The clean slab has no moment in rev-vdW-DF2, but r²SCAN+rVV10 has a magnetic state that is 3 meV an atom lower, which isn't used.", "method": "Plane-wave PAW DFT in our DFT code. rev-vdW-DF2 made the structures and vibrations, from starts that learned potentials proposed, and r²SCAN+rVV10, optB88-vdW and RPBE are single points on those structures. optB88-vdW is close kin to rev-vdW-DF2, so their agreement shows little. RPBE has no dispersion, so it binds large fragments too weakly, to the slab and to each other. A star marks what is adsorbed. Energies are electronic, with no zero-point energy unless they say so. PET-MAD ran with D3 dispersion. The slab is Rh100, with its lowest 50 atoms held, in a cell of 1.57 nm² by 25 Å, with a dipole correction. Its k-mesh is 2×2 shifted for structures and 3×3 for energies, which are extrapolated from a Gaussian smearing of 0.2 eV. Each energy had a search for lower electronic states. rev-vdW-DF2's also tested for a magnet, and the other methods have spin only where it found one. In a bond or a structure the slab's atoms are marked (s) and the layer's (l), and z is from the slab's highest atom under the layer alone. Atoms count as bonded within 1.22 times the sum of their covalent radii plus 0.1 Å, and hollows of different stacking aren't told apart. Wavenumbers are with the slab held still, so by the reduced mass the stretch of a bond to one of its atoms is too low, by up to about half where that atom is much the lighter. The layer is held still too, so the stretch of a heavy atom's bond to one of its light atoms can be several times too low. The layer's copies are spectators, and whatever the equation names is added to them. Every structure has that same count, which stay whole on the slab but are arranged anew, and its energy is taken against the layer alone, as its own search arranged it, which needn't be the lowest way. What is added can squeeze the spectators into the rest of a small cell, which can cost more than on a wide face at this coverage. Only a metal atom that is added, bare or in a complex, may bond to spectators, and not if one of its ligands is their like. Any other bond to one counts as another species, and so as another step. Whether such a layer would form, or last at a process's temperature, isn't tested here.", "the_layer_alone_in_rev-vdW-DF2": {"copies_by_their_bonds": {"C to 1 Rh (×5)": 3}}, "known_errors": ["Against 9 binding energies of H, O and small molecules on Ru, Rh and Ir, derived from measurements, the mean absolute error was 0.33 eV (29% of the mean size) in rev-vdW-DF2, 0.49 (43%) in r²SCAN+rVV10, 0.33 (29%) in optB88-vdW and 0.29 (25%) in RPBE. In rev-vdW-DF2, all of them were too strong. RPBE's error is mostly that of NH₃ and two alkanes, which it binds too weakly or not at all. In rev-vdW-DF2, 7 differences between them of over 0.2 eV (0.61 on average) were 25% off, and 100% had the right sign. So rev-vdW-DF2 missed our pass mark (0.2 eV and 25%, with differences under 50% off and 85% right in sign). Trends between faces are barely tested. No measured case had a halogen, a precursor or a large ligand, or was on Mo or a compound.", "That check is of clean faces. Among spectators only two values were checked, water's binding among O on Ru and CO's barrier to burning among O on Rh (with 0.44 of a layer, against the measured 0.5), and the mean absolute error was 0.18 eV (20% of the mean size) in rev-vdW-DF2, 0.33 (37%) in r²SCAN+rVV10, 0.18 (21%) in optB88-vdW and 0.27 (30%) in RPBE. These are too few for a pass.", "A lower arrangement may exist. A fragment that is no step's reactant has seldom had such a start.", "Of 161 random states and tops on covered faces, a search twice as long from another seed found one lower by over 0.1 eV for 29 (18%), by 1.12 eV at most, and only a higher one for 25. It found one for 1 of the 2 that had none.", "In 14 random cases with no spin in the narrower cells, VASP's r²SCAN+rVV10 gave the saddles' heights over their two ends within 0.008 eV of this program's on average (1.0% of their mean size), and 0.04 eV at worst."], "search": "The learned potential PET-MAD relaxed 73 starts, and then 32 changes to the lowest. Another learned potential relaxed the lowest again. DFT relaxed 4 of the proposed structures.", "reaction": "CH3OH(g) → CH3OH*", "its_energy_eV": {"covered": {"rev-vdW-DF2": -0.54, "r²SCAN+rVV10": -0.63, "optB88-vdW": -0.62, "RPBE": 0.0, "range": "0.63 eV, 141% of their mean size (0.09 eV without RPBE)", "signs": "too near zero to tell"}, "clean": {"rev-vdW-DF2": -0.66, "r²SCAN+rVV10": -0.82, "optB88-vdW": -0.7, "RPBE": -0.03}}, "rise_from_the_clean_face_eV": {"rev-vdW-DF2": 0.12, "r²SCAN+rVV10": 0.2, "optB88-vdW": 0.08, "RPBE": 0.03, "range": "0.17 eV, 158% of their mean size (0.12 eV without RPBE)", "signs": "too near zero to tell"}, "in_rev-vdW-DF2": {"bonded": "no bond to the slab", "bonded_on_the_clean_face": "O to 1 Rh", "bonds_to_the_slab_Å": "none, and the nearest contact is 2.52 Å", "own_bonds_Å": {"C1–H2": 1.1, "C1–H3": 1.11, "C1–H4": 1.1, "C1–O5": 1.43, "O5–H6": 0.99}, "bader_charge_e": -0.08, "bader_charges_e": {"C1": 0.49, "H2": -0.01, "H3": 0.0, "H4": 0.01, "O5": -1.08, "H6": 0.5}, "work_function_eV": {"the_layer_alone": 4.02, "with_it": 4.13}, "wavenumbers_cm-1": "53 59 77 108 131 145 414 1006 1057 1128 1326 1407 1429 1448 2851 2913 2995 3258", "to_the_nearest_spectators_Å": ["H2–H(l) 2.33", "O5–H(l) 2.47", "O5–H(l) 2.59"], "structure_Å": "C1 0.00 0.00 3.39; H2 0.49 0.92 3.76; H3 0.63 -0.43 2.59; H4 -0.07 -0.72 4.22; O5 -1.32 0.26 2.93; H6 -1.26 0.56 1.99; H(l) 0.22 2.78 2.38; H(l) -3.71 0.62 2.40; H(l) -1.59 -2.27 2.43"}, "notes": ["Some of the clean face's values are from a cell of another width.", "CH3OH* is bound differently on the clean face (O to 1 Rh), so the two faces' values are of unlike states."], "run_times": ["a search for a fragment's layers with the learned potential PET-MAD (160 atoms): 1,438 s on 16 vCPUs (AMD EPYC).", "anneals by molecular dynamics, and relaxations with a learned potential, and not DFT (130 atoms): 100 s on one shared H100.", "relaxations with a learned potential, and not DFT, 2 runs (130 to 136 atoms): 1 to 2 s each on one shared H100.", "rev-vdW-DF2 relaxation of a slab in our DFT code, 8 runs (130 to 136 atoms): 118 to 343 s each on 16 vCPUs (AMD EPYC, Intel Xeon).", "rev-vdW-DF2 single point on a slab in our DFT code, with a search for lower electronic states, 4 runs (130 to 136 atoms): 117 to 1,044 s each on 16 vCPUs (AMD EPYC).", "a search for a fragment's poses with the learned potential PET-MAD (106 atoms): 303 s on 16 vCPUs (AMD EPYC).", "a search for a fragment's poses among spectators with the learned potential PET-MAD (136 atoms): 1,036 s on 16 vCPUs (Intel Xeon).", "r²SCAN+rVV10 single point on a slab in our DFT code, with a search for lower electronic states, 2 runs (130 to 136 atoms): 287 to 679 s each on 16 vCPUs (AMD EPYC, Intel Xeon).", "optB88-vdW single point on a slab in our DFT code, with a search for lower electronic states, 2 runs (130 to 136 atoms): 89 to 168 s each on 16 vCPUs (AMD EPYC, Intel Xeon).", "RPBE single point on a slab in our DFT code, with a search for lower electronic states, 2 runs (130 to 136 atoms): 79 to 167 s each on 16 vCPUs (AMD EPYC, Intel Xeon).", "rev-vdW-DF2 force constants of an adsorbate by finite differences in our DFT code (136 atoms): 1,245 s on 16 vCPUs (AMD EPYC)."]}